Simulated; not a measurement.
{"formula": "Hf4IrAu", "space_group": "P4/mmm", "property": "Mössbauer parameters", "of": {"nucleus": "197Au"}, "method": {"name": "r²SCAN", "program": "dft", "known_error": "Those of linear gold(I) were 11 to 38% too small, and those of square-planar gold(III) up to 1.9 mm/s off, most of all where the measured one is near zero."}, "notes": ["Spin–orbit coupling is left out, which can move the gradients at and beside Hf, Ir and Au. In our tests it moved some heavy elements' by next to nothing, and Bi's in Bi₂Se₃ by over half.", "The line was fitted to shifts from −1.47 to +2.45 mm/s, so one outside that range may be further off."], "values": {"sites": {"Au": {"isomer_shift_mm_per_s": null, "quadrupole_splitting_mm_per_s": -2.18, "Vzz_1e21_V_per_m2": -20.5, "asymmetry": 0, "Vzz_axis": "along c"}}}, "structure": {"cell": {"a": 3.237, "c": 11.183}, "sites": [["Hf", "2g", 0, 0, 0.3315], ["Hf", "2h", 0.5, 0.5, 0.1491], ["Ir", "1a", 0, 0, 0], ["Au", "1d", 0.5, 0.5, 0.5]], "relaxed_in": "r²SCAN", "starting_structure": "a guess, made by putting other elements into a structure that a learned potential had relaxed, and scaling its cell"}, "ground_state": {"method": "r²SCAN", "program": "dft", "energy_above_hull_meV_per_atom": 50, "magnetic_order": "none"}, "notes_on_the_results": {"notes": ["The parameters are for atoms at rest. Velocities are for the γ ray of 77.3 keV. The splitting has the sign of eQVzz, for the ground level's tabulated quadrupole moment Q of +547 mb (Stone, IAEA, INDC(NDS)-0833, 2021).", "At Au the isomer shift comes out as +5.52 mm/s.", "By Löwdin's projections in the DFT code, Au's d orbitals hold 9.54 electrons, and dxy + dx²−y² − (dxz + dyz)/2 − dz² is +0.01, with z along the axis of Vzz. These counts move charge from anions to cations, so they compare only between sites with like neighbours, and to about 0.03 electron. A positive imbalance makes Vzz more positive, but uneven p orbitals, which aren't counted, often outweigh it.", "The isomer shift is against a source in Pt, from the density at the nucleus by a straight line that is fitted to the measured shifts of 12 sites. It misses those by nearly a fifth of their range, so the shift isn't given as a value."]}, "run_times": {"this_property": ["r²SCAN single point with electric field gradients (6 atoms, 3,240 k-points): 1.8 min on 4 vCPUs (Intel Xeon).", "r²SCAN single point with electric field gradients on a coarser k-mesh as a check (6 atoms, 1,568 k-points): 46 s on 4 vCPUs (Intel Xeon).", "r²SCAN single point (6 atoms, 726 k-points): 27 s on 4 vCPUs (AMD EPYC).", "Together these used 12 vCPU-minutes."]}}